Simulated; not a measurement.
{"formula": "CdGa2Cl4", "space_group": "Pbam", "property": "electric field gradients and quadrupole couplings", "method": {"name": "r²SCAN+rVV10", "program": "dft", "known_error": "In our tests on 74 crystals, 83 quadrupole couplings of various elements lay typically 10% from the measured ones, and within 25% four times in five, though small ones can be far off."}, "notes": ["The gradients are for atoms at rest. Vzz is the tensor's principal value of largest size. A coupling is the size of eQVzz/h, for the isotope's tabulated quadrupole moment Q (Stone, IAEA, INDC(NDS)-0833, 2021). A site's number counts its element's sites in the structure's order.", "The remaining notes are on the crystal's structure and ground state.", "The gap of a halide in r²SCAN+rVV10 is typically 25 to 35% too narrow, by our tests."], "caution": "Some of these results are doubtful; see the notes after them.", "structure": {"cell": {"a": 8.288, "b": 11.5, "c": 3.913}, "sites": [["Cd", "2a", 0, 0, 0], ["Ga", "4h", 0.1118, 0.3127, 0.5], ["Cl", "4g", 0.1444, 0.8004, 0], ["Cl", "4h", 0.1876, 0.0778, 0.5]], "relaxed_in": "r²SCAN+rVV10", "starting_structure": "a calculated one from the Alexandria database"}, "values": {"sites": {"Cd": {"Vzz_1e21_V_per_m2": 2.9, "asymmetry": 0.9}, "Ga": {"Vzz_1e21_V_per_m2": -1.91, "asymmetry": 0.09, "isotope": "69Ga", "quadrupole_coupling_size_MHz": 7.88, "highest_NQR_line_MHz": 3.94}, "Cl1": {"Vzz_1e21_V_per_m2": 3.34, "asymmetry": 0.05, "Vzz_axis": "at 27° to its shortest bond (to Cd)", "isotope": "35Cl", "quadrupole_coupling_size_MHz": 6.59, "highest_NQR_line_MHz": 3.3}, "Cl2": {"Vzz_1e21_V_per_m2": -3.18, "asymmetry": 0.48, "Vzz_axis": "at 65° to its shortest bond (to Cd)", "isotope": "35Cl", "quadrupole_coupling_size_MHz": 6.27, "highest_NQR_line_MHz": 3.26}}}, "ground_state": {"method": "r²SCAN+rVV10", "program": "dft", "energy_above_hull_meV_per_atom": 109, "magnetic_order": "none"}, "notes_on_the_results": {"notes": ["By Löwdin's projections, Cl1's p orbital along the axis of Vzz holds 1.81 electrons, and the two across it 1.82 each on average; Cl2's p orbital along the axis of Vzz holds 1.87 electrons, and the two across it 1.84 each on average. These counts move charge from anions to cations, so they compare only between sites with like neighbours, and to about 0.03 electron. In our tests an imbalance of under 0.2 electron followed the gradient poorly.", "Where the asymmetry is near 1, Vzz's sign and axis say little."]}, "run_times": {"this_property": ["r²SCAN+rVV10 single point with electric field gradients (14 atoms, 120 k-points): 45 s on 4 vCPUs (Intel Xeon).", "r²SCAN+rVV10 single point (14 atoms, 120 k-points): 61 s on 4 vCPUs (Intel Xeon).", "Together these used 7.1 vCPU-minutes."]}}